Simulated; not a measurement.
{"formula": "ZrNBr", "space_group": "R-3m", "property": "point defect", "of": {"defect": "Br on N's site"}, "method": {"name": "r²SCAN+rVV10 supercell at one k-point, searched from several starting structures in PBEsol, corrected for its size, and set against HSE06's band edges", "program": "VASP 6.6.1, with our DFT code for the band edges and the permittivity, and pydefect 0.10.1 for the correction"}, "notes": ["Charges from +2 to 0 were calculated, in a supercell of 48 atoms whose images lie 9.6 Å apart. There, at one mean-value k-point, away from Γ, VASP relaxed ten defect structures with PBEsol, and then, with r²SCAN+rVV10, the best at each charge that the defect held. A relaxation stops, often at its first step in the second functional, once it is predicted to gain under 4 meV more in the first or 8 meV in the second, and that gain is counted. One that runs out of steps may have up to 50 meV left. The size correction (after Kumagai and Oba) uses a static permittivity of 5.9 to 14.4 by axis.", "Only the nearest neighbours are listed, so longer bonds may be left out.", "The remaining notes are on the crystal's structure and ground state.", "The gap in r²SCAN+rVV10 is typically 20 to 30% too narrow, by our tests."], "caution": "Some of these results are doubtful; see the notes after them.", "values": {"host_band_gap_eV": 2.37, "stable_charges": [2, 1], "further_charges_may_be_stable": true, "transition_levels": [{"charges": "+2/+1", "above_valence_band_eV": null, "below_conduction_band_eV": null}], "formation_energy_with_fermi_level_at_valence_band_top_eV": {"+2": 0.45, "+1": null}, "formation_energy_with_fermi_level_in_mid_gap_eV": 2.82, "growth_for_these_energies": {"favours_the_defect": "most", "chemical_potentials_from_elements_at_0_K_eV": {"Br": -1.76, "N": -3.01}, "in_equilibrium_with": ["solid ZrBr₃", "solid ZrN from our own calculations"]}, "opposite_growth": {"chemical_potentials_from_elements_at_0_K_eV": {"Br": -1.76, "N": -1.03}, "in_equilibrium_with": ["N₂ gas at 1000 K and 1 bar", "solid ZrN from our own calculations"], "adds_to_formation_energy_eV": 1.98}}, "structure": {"cell": {"a": 3.641, "c": 29.342}, "sites": [["Zr", "6c", 0, 0, 0.1224], ["N", "6c", 0, 0, 0.1961], ["Br", "6c", 0, 0, 0.3884]], "relaxed_in": "r²SCAN+rVV10", "starting_structure": "a calculated one from the Materials Project"}, "ground_state": {"method": "r²SCAN+rVV10", "program": "our DFT code", "energy_above_hull_meV_per_atom": 0, "magnetic_order": "none"}, "notes_on_the_results": {"notes": ["Aligned by the mean electrostatic potential, HSE06's valence-band top lies 0.40 eV below r²SCAN+rVV10's, and its conduction-band bottom 0.24 eV above r²SCAN+rVV10's, whose gap is 1.73 eV with the supercell's settings. Unless it is said below, a deep level stays put while those edges move, so its depth changes by that edge's shift.", "The level (+2/+1) isn't settled: at a charge of +1, no state was found that holds its electron, but with a calculated band mass of 0.81 free-electron masses that would be bound too tightly for a hydrogen-like model. It isn't known whether the defect can turn negative.", "At a charge of +2, it has 4 Zr at 2.51 to 2.61 Å and 3 N at 2.78 Å, where N had 4 Zr at 2.15 Å and 3 N at 2.72 Å.", "These further numbers aren't settled. With a calculated band mass of 0.81 free-electron masses, a hydrogen-like model would bind the electron at a charge of +1 by roughly 0.39 eV, though it doesn't hold for so tight an orbit.", "Whether a charge more negative than +1 is stable isn't known, since that turns on an energy that this method can't give.", "These numbers aren't settled, and are only for information. With the Fermi level at the valence-band top, the formation energy came out at 2.57 eV or less at a charge of +1 and 4.84 eV or less at 0. A bound isn't a run's energy, but that of the next charge with a weakly bound carrier added.", "Br₂ and N₂ are taken as no richer than at 1000 K and 1 bar, and all else is at 0 K. The supercell's shape and volume were held, and the strain around this Br reaches its images, so the formation energies may be too high or too low."], "on_the_method": {"known_error": "This sort of defect wasn't checked systematically, but donors' levels deeper than 0.1 eV were 0.4 eV from measured ones on average, and anion vacancies' 0.6 eV; formation energies were 0.5 eV off for Schottky and Frenkel pairs, nearly all in halides, and a like calculation of neutral oxygen vacancies was 0.8 eV off."}}, "run_times": {"this_property": ["Our DFT code, r²SCAN single point, 2 runs (6 atoms): 6 s (100 k-points) and 9 s (432 k-points) on 4 vCPUs (AMD EPYC).", "Our DFT code, r²SCAN single point with band energies, 2 runs (6 atoms, 100 k-points): 7 s (bands at 33 k-points) and 8 s (bands at 81 k-points) on 4 vCPUs (AMD EPYC).", "Our DFT code, HSE06 single point with band energies (6 atoms, 100 k-points, bands at 1 k-point): 21 s on 16 vCPUs (AMD EPYC).", "Our DFT code, r²SCAN single point with band energies (6 atoms, 169 k-points, bands at 4 k-points): 6 s on 4 vCPUs (AMD EPYC).", "Our DFT code, r²SCAN DFPT Γ-point phonons, permittivity and Born charges with their ground state (6 atoms, 169 k-points, further k-points of its own for the field's response): 14 s on 16 vCPUs (AMD EPYC).", "pydefect, finite-size charge corrections, 6 runs: 2 to 3 s each on 4 vCPUs (AMD EPYC), summing to 13 s.", "Its runs, timed or not, include those on the perfect crystal, and any on an element, but not those behind its hull of competing phases."]}}